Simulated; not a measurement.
{"formula": "MnPt6Al5", "space_group": "C2/m", "property": "orbital make-up of the electronic states", "method": {"name": "r²SCAN, with Löwdin's projections of the states", "program": "our DFT code", "known_error": "In our tests on 61 crystals, our DFT code and VASP agreed within 0.05 eV on a centre and 1 point on a share nine times in ten, but another choice of orbitals often changes a share by 10 to 60% of itself, and typically moves a centre by 0.1 eV, or by 0.3 for an early metal's d and 0.7 for a metal's p."}, "notes": ["Our DFT code projects the states on free atoms' orbitals, made orthogonal by Löwdin's method, and our own script averages over energy, so counts and shares are approximate.", "A shell's centre is the mean energy of the middle 80% of its filled states, over all its element's atoms, and its marks are the means around their 10% and 90% points. Its count includes its share of the bonds, so a formally empty shell has one too.", "Energies are from the Fermi level, and states are counted down to −12 eV, or −17 for Al 3p. A shell may have gaps between its marks, so its centre is a mean and needn't be a level. Weight in a distant band can pull a mark far out, and the centre too.", "Densities of states are of both spins, and are converged to about 5%, except beside narrow peaks and in dips. Those at the Fermi level are averaged over about 0.1 eV, so beside a steep edge they take in its tail.", "The rest of the states lies in shells that aren't named, such as most elements' outer s, or in no orbital, as between the atoms. Most metals' empty p shells aren't projected on, so their neighbours' counts and shares take in part of that weight.", "These states are calculated without spin–orbit coupling, which would split Pt 5d.", "The remaining notes are on the crystal's structure and ground state.", "r²SCAN can give a metal moments that are too large, or that the real one lacks, and can choose the wrong order."], "values": {"filled_shells": {"Mn 3d": {"electrons_per_atom": 5.5, "centre_eV": -3.44, "lower_mark_eV": -5.6, "upper_mark_eV": -1.6}, "Pt 5d": {"electrons_per_atom": 9.1, "centre_eV": -4.38, "lower_mark_eV": -6.7, "upper_mark_eV": -2.2}, "Al 3p": {"electrons_per_atom": 2.3, "centre_eV": -5.12, "lower_mark_eV": -9.0, "upper_mark_eV": -1.1}}, "states_at_the_fermi_level_per_eV_per_atom": 0.27, "mean_states_per_eV_per_atom_in_ranges_from_the_fermi_level": {"−1.5 to 0 eV": 0.31, "−0.3 to 0 eV": 0.3, "0 to 0.3 eV": 0.3, "0 to 1.5 eV": 0.36}, "shares_at_the_fermi_level_percent": {"Pt 5d": 38, "Al 3p": 32, "Mn 3d": 9, "the rest": 20}, "states_at_the_fermi_level_per_eV_per_atom_of_its_element": {"Mn 3d": 0.3, "Pt 5d": 0.2, "Al 3p": 0.21}}, "structure": {"cell": {"a": 12.816, "b": 6.72, "c": 4.172, "beta": 104.61}, "sites": [["Mn", "2a", 0, 0, 0], ["Pt", "4h", 0, 0.2706, 0.5], ["Pt", "8j", 0.1691, 0.2664, 0.1727], ["Al", "2b", 0, 0.5, 0], ["Al", "4i", 0.1575, 0, 0.656], ["Al", "4i", 0.3263, 0, 0.3226]], "relaxed_in": "r²SCAN", "starting_structure": "a calculated one from the Alexandria database"}, "ground_state": {"method": "r²SCAN", "program": "our DFT code", "energy_above_hull_meV_per_atom": 82, "magnetic_order": "antiferromagnetic"}, "notes_on_the_results": {"notes": ["Within 1.5 eV of the Fermi level the density of states, per eV and atom and averaged over about 0.1 eV, is highest (0.43) at +1.40 eV. Within 1.5 eV of the Fermi level it is lowest (0.26) at −1.25 eV."]}, "run_times": {"this_property": ["Our DFT code, r²SCAN single point with density of states (24 atoms, 180 k-points, 968-point k-mesh for the density of states, spin-polarised): 2.0 min on 16 vCPUs (AMD EPYC)."]}}